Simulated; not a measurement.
{"material": "AlN with Zn on 8.33% of the cation sites and Ti on 8.33% of the cation sites, as a (0001) film at +1% biaxial strain", "series": ["AlN with 4 X on cation sites and 4 Ti on cation sites, in a cell of 48 formula units, as a film at +1% strain: the element X changes", "AlN with 4 Zn on cation sites and 4 Ti on cation sites, in a cell of 48 formula units, as a film: the strain changes", "AlN with 4 Zn on cation sites and 4 X on cation sites, in a cell of 48 formula units, as a film at +1% strain: the element X changes", "AlN with n Zn on cation sites and n Ti on cation sites, in a cell of 48 formula units, as a film at +1% strain: the number n changes"], "method": "Plane-wave PAW DFT in our DFT code, with static nuclei, in a neutral periodic cell of 48 formula units, Al40Zn4Ti4N48. Structures were searched with the learned potential PET-MAD, which also proposed the steps, and relaxed on r²SCAN+rVV10's forces at the k-point (¼, ¼, ¼). Values in r²SCAN, PBEsol and LDA are each relaxed again in that functional, on its own lattice, and HSE06's are single points on the r²SCAN+rVV10 structures. Energies, gaps and charges are taken on four k-points that include Γ, after a search for lower electronic states, which also tries spin in the main method, and in the others if the gap is narrow. A gap is between the last filled and the first empty level there, a defect's included. The smooth cutoff is centred at 570 eV, or 510 eV in HSE06. The film is a bulk cell with no surfaces, whose plane is held at this strain from the same composition's stress-free wurtzite phase (positive is tensile). Its height is free. The cations are in one fixed quasi-random arrangement. Coordinations are Hoppe's effective ones, with their weighted bond lengths. The dopants' and vacancies' sites aren't searched again in the reversed state, so it can differ in energy. Uniform reversal is a climbing elastic band on which the columns of atoms along c are held in step. The atoms are otherwise free. A barrier is its top over the starting state. That top wasn't tested for a second unstable direction, so a lower way may lie beside it. The polarisation is half the charge that a reversal moves along c, by Berry phases. Those phases, and the images' and the reversed state's energies, are at (¼, ¼, ¼). The steepest slope is the field along c at which the band's own path would run downhill throughout. Nothing is relaxed in a field, so it only estimates the intrinsic coercive field. Real films switch by nuclei and moving walls, at lower fields. The free path holds no atoms, and its barrier depends on the cell's size. It was searched with PET-MAD, on which its way between the saddles rests. The other methods have only the saddle that is highest in the main one.", "known_errors": ["The checks against measurements give mean differences, for r²SCAN+rVV10 unless another method is named. Our marks were set beforehand. A value's is in brackets, and changes between compositions or stresses have to be within 50% of their size, with 80% going the right way.", "The polarisation, against the remanent one of AlScN, AlBN, AlYN, AlGdN, GaScN and ZnMgO films: 7% off on 15 values (mark 10%); the changes are 37% off; 6 of 6 go the right way. This met our marks.", "The steepest slope of a uniform reversal's energy against its polarisation, in stress-free cells, against alloy films' coercive fields: 4.0 times as large on 9 values (mark 50%). This missed our marks. In clamped AlScN it's 6 times. Films switch by nuclei and moving walls.", "That slope's relative changes, against those of coercive fields: the changes are 39% off; 12 of 14 go the right way. This met our marks.", "Barriers have no measured values. Other dopants weren't checked, nor the effects of vacancies.", "VASP's r²SCAN+rVV10 differs by 1% on 6 barriers (of 228 meV per formula unit on average).", "In undoped crystals, on 24 barriers (of 409 meV per formula unit on average), the differences from the RPA are 3% for r²SCAN+rVV10, 4% for r²SCAN, 8% for PBEsol, 4% for LDA and 2% for HSE06.", "The free path is searched twice, the second time harder, and the lower sound one is kept. ", "Our DFT code warns that the Berry phases' mesh is coarse, but 2×2×4 k-points changed 7 polarisations by 0.2% at most.", "Another quasi-random arrangement of the dopants changed 12 uniform barriers by 4% on average, and 19 meV per formula unit at most."], "starting_state": {"r²SCAN+rVV10": {"a_A": 3.169, "c_A": 4.952, "c_over_a": 1.563, "mean_u": 0.3869, "least_and_most_buckling_of_a_column_A": [0.42, 0.61], "volume_per_cation_site_A3": 21.53, "by_element": {"Al": {"coordination": 4.0, "bond_A": 1.898, "bader_charge_e": 2.5}, "Zn": {"coordination": 4.0, "bond_A": 2.038, "bader_charge_e": 1.1}, "Ti": {"coordination": 3.9, "bond_A": 1.93, "bader_charge_e": 2.05}, "N": {"coordination": 3.9, "bond_A": 1.909, "bader_charge_e": -2.34}}, "mean_stress_in_the_plane_GPa": 4.2}, "gap_eV": {"r²SCAN+rVV10": 1.98, "HSE06": 2.94}}, "uniform_reversal": {"by the layered hexagonal structure": {"motion": "Each buckled layer flattens, and buckles the other way.", "barrier_meV_per_formula_unit": {"r²SCAN+rVV10": 286.1, "r²SCAN": 293.4, "PBEsol": 251.4, "LDA": 253.7, "HSE06": 285.7}, "polarisation_uC_per_cm2": {"r²SCAN+rVV10": 125.5, "r²SCAN": 125.5, "PBEsol": 124.2, "LDA": 125.9}, "steepest_slope_as_a_field_there_and_back_MV_per_cm": {"r²SCAN+rVV10": [27.4, 26.7], "r²SCAN": [28.0, 27.2], "PBEsol": [24.3, 23.6], "LDA": [24.9, 24.2]}, "reversed_state's_energy_meV_per_formula_unit": {"r²SCAN+rVV10": 3.5, "r²SCAN": 3.6, "PBEsol": 2.7, "LDA": 2.6}, "r²SCAN+rVV10": {"anions'_mean_travel_against_the_cations_A": 1.117, "effective_charge_of_an_anion_over_that_travel_e": -3.02, "images": {"charge_switched_uC_per_cm2": [0.0, 8.5, 20.3, 36.6, 59.5, 90.2, 125.2, 160.4, 191.0, 214.2, 230.7, 242.5, 251.0], "energy_meV_per_formula_unit": [0.0, 15.9, 57.2, 116.2, 188.7, 257.4, 286.0, 257.2, 189.3, 116.9, 58.2, 18.4, 3.5], "largest_force_left_eV_per_A": 0.05}}, "top": {"r²SCAN+rVV10": {"a_A": 3.169, "c_A": 4.406, "c_over_a": 1.39, "mean_u": 0.4993, "least_and_most_buckling_of_a_column_A": [0.0, 0.02], "volume_per_cation_site_A3": 19.16, "by_element": {"Al": {"coordination": 3.7, "bond_A": 1.854, "bader_charge_e": 2.53}, "Zn": {"coordination": 3.6, "bond_A": 1.949, "bader_charge_e": 1.13}, "Ti": {"coordination": 4.1, "bond_A": 1.911, "bader_charge_e": 2.05}, "N": {"coordination": 3.7, "bond_A": 1.865, "bader_charge_e": -2.37}}, "mean_stress_in_the_plane_GPa": -23.7}, "gap_eV": {"r²SCAN+rVV10": 1.43, "HSE06": 2.33}}}}, "lowest_free_path_found": {"search": "PET-MAD relaxed 10 paths, towards 1 reversed state. The one that was kept, by its r²SCAN+rVV10 top, began as the route by the layered hexagonal structure, taken by single columns. It has 20 high summits in PET-MAD, of which r²SCAN+rVV10 refined 2.", "barrier_meV_per_formula_unit": {"r²SCAN+rVV10": 77.5, "r²SCAN": 74.3, "PBEsol": 74.7, "LDA": 77.9, "HSE06": 74.1}, "r²SCAN+rVV10": {"barrier_eV_per_cell": 3.72, "barrier_over_the_lowest_uniform_one": 0.27, "columns_at_the_top": {"under a fifth of the way": 13, "on their way": 1, "over four fifths of the way": 10}}, "top": {"r²SCAN+rVV10": {"a_A": 3.169, "c_A": 5.009, "c_over_a": 1.581, "mean_u": 0.4825, "least_and_most_buckling_of_a_column_A": [-0.63, 0.62], "volume_per_cation_site_A3": 21.78, "by_element": {"Al": {"coordination": 3.9, "bond_A": 1.89, "bader_charge_e": 2.5}, "Zn": {"coordination": 3.8, "bond_A": 2.024, "bader_charge_e": 1.1}, "Ti": {"coordination": 4.0, "bond_A": 1.928, "bader_charge_e": 2.05}, "N": {"coordination": 3.9, "bond_A": 1.901, "bader_charge_e": -2.35}}, "mean_stress_in_the_plane_GPa": 2.5}, "gap_eV": {"r²SCAN+rVV10": 1.97, "HSE06": 2.93}}}, "changes": {"from": "AlN with Zn on 8.33% of the cation sites and Ti on 8.33% of the cation sites, as a (0001) film at 0% biaxial strain", "the barrier to uniform reversal by the layered hexagonal structure, in meV per formula unit": {"r²SCAN+rVV10": -69.4, "r²SCAN": -68.1, "PBEsol": -67.1, "LDA": -70.2, "HSE06": -68.3, "methods_agree_on_the_sign": "yes"}, "the barrier on the lowest free path found, in meV per formula unit": {"r²SCAN+rVV10": -4.3, "r²SCAN": -3.9, "PBEsol": -4.5, "LDA": -4.8, "HSE06": -3.9, "methods_agree_on_the_sign": "yes"}, "the polarisation that reverses by the layered hexagonal structure, in μC/cm²": {"r²SCAN+rVV10": -5.1, "r²SCAN": -4.9, "PBEsol": -5.3, "LDA": -5.6, "methods_agree_on_the_sign": "yes"}}, "r²SCAN+rVV10_structure_at_the_top_by_the_layered_hexagonal_structure": {"cell_A": [[9.506, 0.0, 0.0], [0.0, 10.977, 0.0], [0.0, 0.0, 8.811]], "fractional_positions": {"Al": "0.0025 0.9996 0.9734; 0.1676 0.2474 0.9731; 0.0009 0.1649 0.2213; 0.1668 0.4137 0.2156; 0.9970 0.9996 0.4701; 0.1638 0.2483 0.4705; 0.0003 0.1652 0.7223; 0.1627 0.4118 0.7284; 0.0011 0.5009 0.9669; 0.1669 0.7531 0.9571; 0.0016 0.6685 0.2214; 0.1675 0.9201 0.2280; 0.9987 0.5009 0.4771; 0.1647 0.7517 0.4860; 0.9991 0.6663 0.7224; 0.1664 0.9216 0.7155; 0.3319 0.0009 0.9726; 0.4974 0.2497 0.9663; 0.3336 0.1662 0.2287; 0.4970 0.4115 0.2181; 0.5032 0.2476 0.4768; 0.3318 0.1645 0.7148; 0.3339 0.4996 0.9594; 0.4991 0.7508 0.9531; 0.4995 0.9229 0.2216; 0.5022 0.7527 0.4904; 0.5008 0.9228 0.7221; 0.8345 0.2496 0.9633; 0.6642 0.1644 0.2142; 0.6690 0.0002 0.4707; 0.8321 0.2478 0.4803; 0.6673 0.1632 0.7291; 0.8358 0.4153 0.7225; 0.6644 0.4986 0.9556; 0.8353 0.7496 0.9650; 0.8331 0.9201 0.2145; 0.6676 0.4995 0.4883; 0.8349 0.7525 0.4789; 0.6704 0.6686 0.7221; 0.8335 0.9189 0.7289", "Zn": "0.3345 0.0005 0.4713; 0.5018 0.4112 0.7261; 0.3327 0.6696 0.7244; 0.6654 0.9994 0.9722", "Ti": "0.3305 0.6675 0.2193; 0.3344 0.4983 0.4880; 0.8338 0.4143 0.2213; 0.6668 0.6686 0.2217", "N": "0.0000 0.0010 0.2211; 0.1649 0.2498 0.2220; 0.9977 0.1666 0.4705; 0.1609 0.4154 0.4705; 0.9989 0.0017 0.7220; 0.1642 0.2486 0.7213; 0.9996 0.1672 0.9727; 0.1663 0.4163 0.9724; 0.0039 0.5017 0.2214; 0.1635 0.7529 0.2224; 0.9993 0.6653 0.4701; 0.1585 0.9141 0.4702; 0.9999 0.4996 0.7223; 0.1580 0.7549 0.7205; 0.0016 0.6656 0.9731; 0.1652 0.9159 0.9731; 0.3318 0.0020 0.2077; 0.4998 0.2473 0.2226; 0.3321 0.1763 0.4716; 0.5051 0.4164 0.4559; 0.3321 0.0002 0.7361; 0.5007 0.2402 0.7202; 0.3322 0.1691 0.9717; 0.4990 0.4183 0.9862; 0.3304 0.4964 0.2252; 0.5010 0.7544 0.2222; 0.3345 0.6699 0.4597; 0.5066 0.9129 0.4694; 0.3255 0.4954 0.7176; 0.5092 0.7538 0.7212; 0.3330 0.6656 0.9823; 0.4932 0.9115 0.9738; 0.6682 0.0006 0.2350; 0.8338 0.2472 0.2207; 0.6693 0.1682 0.4701; 0.8337 0.4160 0.4702; 0.6695 0.0000 0.7072; 0.8344 0.2508 0.7228; 0.6676 0.1755 0.9724; 0.8340 0.4180 0.9737; 0.6636 0.4978 0.2223; 0.8366 0.7516 0.2212; 0.6682 0.6654 0.4699; 0.8352 0.9148 0.4703; 0.6753 0.5037 0.7217; 0.8348 0.7502 0.7224; 0.6669 0.6654 0.9737; 0.8415 0.9122 0.9724"}}, "run_times": ["one route's r²SCAN+rVV10 relaxations and elastic bands in our DFT code, with starts and steps from PET-MAD (96 atoms): 535 s on 8 vCPUs (AMD EPYC 9755).", "a search for paths with PET-MAD, and its r²SCAN+rVV10 saddles in our DFT code, 2 runs (96 atoms): 2,636 to 7,245 s each on 16 vCPUs (AMD EPYC 9755).", "r²SCAN+rVV10 single points in our DFT code, with a search for lower electronic states and Bader charges (96 atoms): 437 s on 8 vCPUs (AMD EPYC 9755).", "the phases, bands and saddle relaxed again in r²SCAN, in our DFT code, with steps from PET-MAD (96 atoms): 381 s on 8 vCPUs (AMD EPYC 9755).", "r²SCAN single points in our DFT code, with a search for lower electronic states (96 atoms): 188 s on 8 vCPUs (AMD EPYC 9755).", "the phases, bands and saddle relaxed again in PBEsol, in our DFT code, with steps from PET-MAD (96 atoms): 272 s on 8 vCPUs (AMD EPYC 9755).", "PBEsol single points in our DFT code, with a search for lower electronic states (96 atoms): 41 s on 8 vCPUs (AMD EPYC 9755).", "the phases, bands and saddle relaxed again in LDA, in our DFT code, with steps from PET-MAD (96 atoms): 227 s on 8 vCPUs (AMD EPYC 9755).", "LDA single points in our DFT code, with a search for lower electronic states (96 atoms): 37 s on 8 vCPUs (AMD EPYC 9755).", "HSE06 single points in our DFT code, with a search for lower electronic states (96 atoms): 26 s on one H100.", "r²SCAN+rVV10 single points in our DFT code, with a search for lower electronic states and Berry phases (96 atoms): 408 s on 8 vCPUs (AMD EPYC 9755).", "r²SCAN single points in our DFT code, with a search for lower electronic states and Berry phases (96 atoms): 417 s on 8 vCPUs (AMD EPYC 9755).", "PBEsol single points in our DFT code, with a search for lower electronic states and Berry phases (96 atoms): 98 s on 8 vCPUs (AMD EPYC 9755).", "LDA single points in our DFT code, with a search for lower electronic states and Berry phases (96 atoms): 77 s on 8 vCPUs (AMD EPYC 9755)."]}